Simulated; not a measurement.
{"formula": "Lu4PuN5", "space_group": "I4/mmm", "property": "electric field gradients and quadrupole couplings", "method": {"name": "r²SCAN", "program": "dft", "known_error": "In our tests on 74 crystals, none a known magnet or with a U, 83 quadrupole couplings lay typically 10% from the measured ones, but small ones can be far off, and in four salts with nearly degenerate d orbitals Fe's Mössbauer splittings were mostly 1.6 to 3 times too large."}, "notes": ["The gradients are for atoms at rest. Vzz is the tensor's principal value of largest size. A coupling is the size of eQVzz/h, for the isotope's tabulated quadrupole moment Q (Stone, IAEA, INDC(NDS)-0833, 2021). A site's number counts its element's sites in the structure's order.", "Spin–orbit coupling is left out, which can move the gradients at and beside Lu and Pu. In our tests it moved some heavy elements' by next to nothing, and Bi's in Bi₂Se₃ by over half.", "The gradients are those of the magnetic state, whose order, uneven filling of the orbitals or slight distortion can give a site a gradient or an asymmetry that the structure's symmetry forbids. Where it makes a site's atoms differ, the largest is given. An NQR line leaves out the hyperfine field of that order, which would split it.", "The remaining notes are on the crystal's structure and ground state.", "A partly filled 5f shell has several states in r²SCAN, and a calculation can end in one that is up to 0.1 eV per atom above the lowest, with another gap and another ranking of the magnetic orders. In our tests, r²SCAN's volumes for metals with moments on plutonium ran from 6% too small to 10% too large.", "The ground state's moments on plutonium are the spins alone, without the orbital moments that spin–orbit coupling brings. The real moments on plutonium, and their order, may be quite different, and in many such metals they vanish.", "DFT can miss strong correlation in the 5f bands of plutonium, so the real states at the Fermi level may be quite different.", "r²SCAN can give a metal moments that are too large, or that the real one lacks, and can choose the wrong order."], "caution": "Some of these results are doubtful; see the notes after them.", "values": {"sites": {"Lu1": {"Vzz_1e21_V_per_m2": -5.28, "asymmetry": 0.41, "isotope": "175Lu", "quadrupole_coupling_size_MHz": 446, "highest_NQR_line_MHz": 93.9}, "Lu2": {"Vzz_1e21_V_per_m2": 2.18, "asymmetry": 0.94, "isotope": "175Lu", "quadrupole_coupling_size_MHz": 184, "highest_NQR_line_MHz": 35.6}, "Pu": {"Vzz_1e21_V_per_m2": null}, "N1": {"Vzz_1e21_V_per_m2": 2.82, "asymmetry": 0.12, "Vzz_axis": "along c (towards a neighbouring Lu)", "isotope": "14N", "quadrupole_coupling_size_MHz": 1.4, "highest_NQR_line_MHz": 1.09}, "N2": {"Vzz_1e21_V_per_m2": -0.42, "asymmetry": 0.04, "Vzz_axis": "along c (along its bonds to Lu and Pu)", "isotope": "14N", "quadrupole_coupling_size_MHz": 0.209, "highest_NQR_line_MHz": 0.159}, "N3": {"Vzz_1e21_V_per_m2": -0.57, "asymmetry": 0.33, "Vzz_axis": "along c (towards a neighbouring Lu)", "isotope": "14N", "quadrupole_coupling_size_MHz": 0.284, "highest_NQR_line_MHz": 0.237}}}, "structure": {"cell": {"a": 3.383, "c": 23.933}, "sites": [["Lu", "4e", 0, 0, 0.201], ["Lu", "4e", 0, 0, 0.3965], ["Pu", "2a", 0, 0, 0], ["N", "2b", 0, 0, 0.5], ["N", "4e", 0, 0, 0.1026], ["N", "4e", 0, 0, 0.2995]], "relaxed_in": "r²SCAN", "starting_structure": "a calculated one, made by putting other elements into a structure from the Materials Project or the Crystallography Open Database and relaxing it with the learned potential PET-OMat"}, "ground_state": {"method": "r²SCAN", "program": "dft", "energy_above_hull_meV_per_atom": 19, "magnetic_order": "antiferromagnetic"}, "notes_on_the_results": {"notes": ["In 10²¹ V/m², Vzz comes out as −13.7 (asymmetry 0.38) at Pu. That isn't given as a value, since the f shell may be partly filled, and this calculation can't be relied on for which of its orbitals are filled.", "By Löwdin's projections, N1's p orbital along the axis of Vzz holds 1.31 electrons, and the two across it 1.37 each on average; N2's p orbital along the axis of Vzz holds 1.40 electrons, and the two across it 1.40 each on average; N3's p orbital along the axis of Vzz holds 1.42 electrons, and the two across it 1.41 each on average. These counts move charge from anions to cations, so they compare only between sites with like neighbours, and to about 0.03 electron. In our tests an imbalance of under 0.2 electron followed the gradient poorly.", "At Lu1 and Lu2, a coarser mesh of k-points may change the gradient by up to a quarter, or by 0.04 × 10²¹ V/m² where it is small.", "Where the asymmetry is near 1, Vzz's sign and axis say little.", "The remaining notes are on the crystal's structure and ground state.", "A distortion to a lower symmetry strains the crystal by up to 0.2%, which is averaged out in the structure that is given.", "The ground state's bands, in r²SCAN, touch or overlap only slightly, and that functional can close a real gap.", "Spin–orbit coupling takes the ground state's density of states at the Fermi level from 0.05 to 0.13 per eV per atom."]}, "run_times": {"this_property": ["r²SCAN single point with electric field gradients, 2 runs (20 atoms, spin-polarised): 1.9 min (676 k-points) and 2.2 min (432 k-points) on 16 vCPUs.", "r²SCAN single point (20 atoms, 432 k-points, spin-polarised): 2.7 min on 16 vCPUs (Intel Xeon).", "Together these used 1.8 vCPU-hours."]}}